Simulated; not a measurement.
{"formula": "Cu14AuSn", "space_group": "Amm2", "property": "relaxed structure and formation energy", "method": {"name": "r²SCAN", "program": "dft", "known_error": "On alloys and other crystals with few anions or none in our tests, it missed measured formation enthalpies by 0.05 eV per atom and volumes by 1.5% on average. Its competing phases and elements may have used any of our builds. Put on one zero, their energies agreed within 0.13 meV per atom in nine of ten, but about one magnetic run in fifty ended in another state."}, "notes": ["A learned potential took the relaxation's first steps, and DFT finished it. No distortion of lower symmetry was looked for, except any that an order of spins or orbitals brings, so the crystal may be unstable against one.", "The values with spin–orbit coupling rest on a further run, with no atom moved. All the others leave it out.", "The hull is built from a list of measured and predicted phases of these elements, in the same method. Most of those were relaxed by a learned potential and then loosely by DFT, which in a few left the potential's cell as it was.", "In our tests the cohesive energies of 22 transition metals missed by 0.4 eV per atom on average, and a compound carries its elements' errors in proportion.", "The states at the Fermi level are averaged over about 0.1 eV.", "A label such as Cu1 counts that element's sites, in the structure's order.", "The formation energy is relative to fcc Cu, fcc Au and grey Sn.", "Our list of phases has no other structure of this formula, so none was compared.", "r²SCAN puts grey tin, the reference for Sn, about 0.1 eV per atom too far below white tin, the metal (against the real difference in Mehl et al., arXiv:2010.07168). So a metal's formation energy can be about 0.1 eV too high for each Sn atom, as our fit to measured intermetallics also finds, with a wide scatter. That changes its energy above the hull only where elemental Sn is a competing phase."], "values": {"formation_energy_eV_per_atom": 0.049, "energy_above_hull_meV_per_atom": 66, "cohesive_energy_eV_per_atom": 3.78, "band_gap_eV": 0.0, "states_at_fermi_level_per_eV_per_atom": 0.33, "unenhanced_sommerfeld_coefficient_mJ_per_K2_per_mol_of_atoms": 0.78, "density_g_per_cm3": 9.94, "volume_Å3_per_atom": 12.59, "magnetic_order": "none", "formation_energy_with_spin_orbit_eV_per_atom": 0.046, "band_gap_with_spin_orbit_eV": 0.0, "states_at_fermi_level_with_spin_orbit_per_eV_per_atom": 0.33, "dimensions_of_bonding": 3, "is_polar": true, "nearest_neighbours_Å": {"Cu–Cu": 2.48, "Cu–Au": 2.59, "Cu–Sn": 2.6}, "neighbours": {"Cu1, Cu2 and Cu5": "12 Cu at 2.48 to 2.66 Å [anticuboctahedron]", "Cu3": "11 Cu at 2.52 to 2.66 Å and 1 Sn at 2.71 Å [cuboctahedron]", "Cu4": "11 Cu at 2.53 to 2.66 Å and 1 Au at 2.70 Å [cuboctahedron]", "Cu6": "2 Au at 2.59 and 2.61 Å, 2 Sn at 2.60 Å and 8 Cu at 2.65 to 2.72 Å [anticuboctahedron]", "Cu7": "10 Cu at 2.48 to 2.72 Å, 1 Au at 2.71 Å and 1 Sn at 2.72 Å [cuboctahedron]", "Au": "10 Cu at 2.59 to 2.71 Å and 2 Sn at 2.66 Å [anticuboctahedron]", "Sn": "10 Cu (4 at 2.60, 2 at 2.71 and 4 at 2.72 Å) and 2 Au at 2.66 Å [anticuboctahedron]"}, "lowest_mixture_of_other_formulas": [{"formula": "Cu", "share_of_atoms": 0.875}, {"formula": "AuSn", "space_group": "P6_3/mmc", "share_of_atoms": 0.125, "formation_energy_eV_per_atom": -0.13, "structure_is_from": "the Materials Project"}], "energy_above_that_mixture_meV_per_atom": 66}, "structure": {"cell": {"a": 8.478, "b": 5.317, "c": 8.937}, "sites": [["Cu", "2a", 0, 0, 0], ["Cu", "2a", 0, 0, 0.4995], ["Cu", "4c", 0.24, 0, 0.1666], ["Cu", "4c", 0.2411, 0, 0.6671], ["Cu", "4d", 0, 0.2502, 0.2474], ["Cu", "4e", 0.5, 0.249, 0.0918], ["Cu", "8f", 0.2341, 0.2488, 0.9222], ["Au", "2b", 0.5, 0, 0.8424], ["Sn", "2b", 0.5, 0, 0.3422]], "relaxed_in": "r²SCAN", "before_relaxation": {"source": "a calculated one from the Alexandria database", "space_group": "Amm2", "cell": {"a": 8.614, "b": 5.371, "c": 9.066}, "sites": [["Cu", "2a", 0, 0, 0], ["Cu", "2a", 0, 0, 0.4997], ["Cu", "4c", 0.2396, 0, 0.1657], ["Cu", "4c", 0.2405, 0, 0.6665], ["Cu", "4d", 0, 0.2498, 0.2475], ["Cu", "4e", 0.5, 0.2494, 0.0901], ["Cu", "8f", 0.2333, 0.2489, 0.9212], ["Au", "2b", 0.5, 0, 0.8408], ["Sn", "2b", 0.5, 0, 0.3403]]}}, "notes_on_the_results": {"notes": ["No lower state came from starting with parallel spins."]}, "run_times": {"relaxation_and_ground_state": ["The learned potential PET-MAD, first guess at the structure, which DFT may not use (16 atoms): 14 s on 4 vCPUs (AMD EPYC).", "r²SCAN single point, 2 runs (16 atoms): 26 s (180 k-points, light settings) and 42 s (48 k-points, spin-polarised) on 4 vCPUs (Intel Xeon).", "r²SCAN single point, 3 runs (16 atoms): from 31 s (180 k-points, spin-polarised, light settings) to 70 s (1,024 k-points) on 16 vCPUs (Intel Xeon), summing to 2.2 min.", "r²SCAN relaxation, 2 runs (16 atoms): 25 s (180 k-points, 5 steps) and 84 s (1,024 k-points, 4 steps) on 16 vCPUs (Intel Xeon).", "r²SCAN single point with band energies (16 atoms, 256 k-points, bands at 193 k-points): 52 s on 16 vCPUs (Intel Xeon).", "r²SCAN single point with density of states (16 atoms, 108 k-points, 864-point k-mesh for the density of states): 34 s on 16 vCPUs (Intel Xeon).", "r²SCAN+SOC single point with density of states (16 atoms, 108 k-points, 864-point k-mesh for the density of states): 2.5 min on 16 vCPUs (Intel Xeon).", "Together these used 2.2 vCPU-hours."]}}